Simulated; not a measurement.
{"formula": "YScSe3", "space_group": "C2/m", "property": "doping limits", "method": {"name": "r²SCAN+rVV10 supercells of the charged native defects, at one k-point, corrected for their size, and set against HSE06's band edges", "program": "VASP 6.6.1, with our DFT code for the band edges and the permittivity, and pydefect 0.10.1 for the correction", "known_error": "Where two crystals' limits differed by 0.75 eV or more, the one with the lower value had reached the higher measured carrier density in 26 of 26 p-type pairs, mostly against three oxides, and 36 of 47 n-type ones, and in wide gaps the limits can be too hopeful by 0.7 eV or more."}, "notes": ["The limits are from vacancies of Y, Sc and Se; interstitial Y, Sc and Se; the antisites Se on Y, Se on Sc, Y on Se and Sc on Se. Net charges are in brackets, with any spin. With its electrons paired, each is taken at its usual charges, or, if it has none, at growing charges of both signs, up to one that is too great for it, and beyond 4 only as far as its ions' full charges lead. Unpaired electrons are tried where one of those states has a level for them. A listed state needn't be the defect's stable one anywhere in the gap, and at a high charge may include carriers that the host traps beside it. The supercell has 50 atoms, and its images lie 11.0 Å apart. There, at one mean-value k-point, away from Γ, VASP relaxed 92 defect structures with PBEsol, and then, with r²SCAN+rVV10, each defect's best at each charge that it held. A relaxation stops, often at its first step in the second functional, once it is predicted to gain under 4 meV more in the first or 8 meV in the second, and that gain is counted. One that runs out of steps may have up to 50 meV left. The size correction (after Kumagai and Oba) uses a static permittivity of 18 to 26 by axis.", "A limit is the Fermi level at which the first of these native defects costs nothing, and says nothing of whether a dopant dissolves or is shallow."], "caution": "The crystal's structure or ground state is in some doubt; see the notes after the results.", "values": {"host_band_gap_eV": 1.44, "p_type_limit_above_valence_band_eV": 0.34, "n_type_limit_below_conduction_band_eV": -0.59, "growth_for_these_limits": "the best for each doping"}, "structure": {"cell": {"a": 6.822, "b": 12.063, "c": 6.68, "beta": 109.79}, "sites": [["Y", "4g", 0, 0.3318, 0], ["Sc", "2a", 0, 0, 0], ["Sc", "2d", 0, 0.5, 0.5], ["Se", "4i", 0.25, 0, 0.743], ["Se", "8j", 0.244, 0.156, 0.2535]], "relaxed_in": "r²SCAN+rVV10", "starting_structure": "a calculated one from the Alexandria database"}, "ground_state": {"method": "r²SCAN+rVV10", "program": "our DFT code", "energy_above_hull_meV_per_atom": 25, "magnetic_order": "none"}, "notes_on_the_results": {"notes": ["Aligned by the mean electrostatic potential, HSE06's valence-band top lies 0.22 eV below r²SCAN+rVV10's, and its conduction-band bottom 0.23 eV above r²SCAN+rVV10's, whose gap is 0.99 eV with the supercell's settings. The chemical potentials are bounded by the crystal's competing phases, calculated in our DFT code with r²SCAN+rVV10 at 0 K. Any lower form of its own formula is ignored. These energies put the crystal 25 meV per atom above its competing phases of other formulas, which is within the functional's error, so it is taken as level with them, which narrows the chemical potentials' range or fixes them.", "p-type limit: 0.34 eV, counted from the valence-band top into the gap. With the Fermi level there, interstitial Sc (3+) costs nothing. This is with chemical potentials, counted from the elements at 0 K, of −5.13 eV for Y, −4.59 eV for Sc and −0.23 eV for Se, in equilibrium with solid Sc₂Se₃ from the Materials Project, solid Y₂Se₃ from the Materials Project and solid Y₈Se₁₅ (structure by analogy). The limit depends on how stable solid Y₈Se₁₅ really is, for which only a predicted structure was used.", "In that growth, with the Fermi level at the valence-band top, the formation energies, in the order in which the donors would pin it, are −1.01 eV for interstitial Sc (3+), −0.95 eV for interstitial Y (3+), 0.26 eV for interstitial Sc (2+, spin 1/2), 0.35 eV for interstitial Y (2+, spin 1/2), 2.06 eV for Sc on Se (5+), 2.26 eV for Y on Se (5+), 2.35 eV for Sc on Se (4+, spin 1/2), 2.46 eV for Y on Se (4+, spin 1/2), 1.49 eV for the Se vacancy (2+), 0.99 eV for Se on Y (+), 3.25 eV for Sc on Se (3+), 3.26 eV for Y on Se (3+) and 1.44 eV for Se on Sc (+). Interstitial Sc (3+) has 6 Se at 2.70 to 2.76 Å.", "n-type limit: −0.59 eV, counted from the conduction-band bottom into the gap, and so inside the band. Only with the Fermi level there would the Sc vacancy (3−) cost nothing. This is with chemical potentials, counted from the elements at 0 K, of −2.60 eV for Y, −2.06 eV for Sc and −1.92 eV for Se, in equilibrium with solid Sc₂Se₃ from the Materials Project, solid Y₂Se₃ from the Materials Project and solid Sc₃Se₄ (structure by analogy). The limit depends on how stable solid Sc₃Se₄ really is, for which only a predicted structure was used.", "In that growth, with the Fermi level at the conduction-band bottom, the formation energies, in the order in which the acceptors would pin it, are 1.78 eV for the Sc vacancy (3−), 2.41 eV for the Y vacancy (3−), 4.65 eV for Se on Sc (3−), 4.65 eV for Se on Y (3−), 3.20 eV for the Sc vacancy (2−, spin 1/2), 3.28 eV for the Y vacancy (2−, spin 1/2), 5.27 eV for Se on Y (2−, spin 1/2), 5.29 eV for Se on Sc (2−, spin 1/2), 5.63 eV for Se on Y (−) and 5.90 eV for Se on Sc (−). Around the Sc vacancy (3−), its 6 nearest Se (at first 2.72 Å away) move about 0.1 Å outwards.", "Se on Y (3+), Se on Y (2+), Se on Sc (3+) and Se on Sc (2+) are left out, since each doesn't hold that charge here, and takes electrons from the valence band or from distant atoms. Y on Se (+), Sc on Se (+), the Se vacancy (2−), the Se vacancy (−), interstitial Se (2−), interstitial Se (−), Se on Y (5−), Se on Y (4−), Se on Sc (5−), Se on Sc (4−), Y on Se (−) and Sc on Se (−) are left out, since each doesn't hold that charge here, and gives electrons to the conduction band or to distant atoms. Whether a defect holds a charge was tested only in PBEsol or r²SCAN, so a state that is left out might be held with the Fermi level between r²SCAN's band edge and HSE06's. The n-type limit lies beyond r²SCAN's own band edge, so such a state could pin the Fermi level sooner. A hole or an electron in a wide orbital that is made of a band's own states is taken to move with that band's edge from r²SCAN to HSE06. The formation energies above include that change, which is 0.23 eV for interstitial Y (2+, spin 1/2), 0.23 eV for interstitial Sc (2+, spin 1/2) and 0.22 eV for the Sc vacancy (2−, spin 1/2).", "The remaining notes are on the crystal's structure and ground state.", "At its size, the gap in r²SCAN+rVV10 is typically 20 to 40% too narrow, by our tests, and can be under half the real one."]}, "run_times": {"this_property": ["Our DFT code, r²SCAN single point, 2 runs (10 atoms): 8 s (36 k-points) and 21 s (180 k-points) on 4 vCPUs (AMD EPYC).", "Our DFT code, r²SCAN single point with band energies, 3 runs (10 atoms): from 12 s (80 k-points, bands at 4 k-points) to 25 s (36 k-points, bands at 68 k-points) on 4 vCPUs (AMD EPYC), summing to 50 s.", "Our DFT code, HSE06 single point (10 atoms, 4×4×4 k-mesh): 78 s on 16 vCPUs (AMD EPYC).", "Our DFT code, r²SCAN DFPT Γ-point phonons, permittivity and Born charges with their ground state (10 atoms, 4×4×4 k-mesh, further k-points of its own for the field's response): 65 s on 16 vCPUs (AMD EPYC).", "pydefect, finite-size charge corrections, 115 runs: 2 to 4 s each on 4 vCPUs, summing to 4.8 min.", "Its runs, timed or not, include those on the perfect crystal, and any on an element, but not those behind its hull of competing phases."]}}